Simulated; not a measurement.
{"formula": "HgCdTe2", "space_group": "Pmn2_1", "property": "point defect", "of": {"defect": "interstitial H"}, "method": {"name": "r²SCAN+rVV10 supercell at one k-point, searched from several starting structures in PBEsol, corrected for its size, and set against HSE06's band edges", "program": "VASP 6.6.1, with our DFT code for the band edges and the permittivity, and pydefect 0.10.1 for the correction", "known_error": "Hydrogen's levels were 0.07 eV from measured ones on average in eight semiconductors; formation energies were 0.5 eV off for Schottky and Frenkel pairs, nearly all in halides, and a like calculation of neutral oxygen vacancies was 0.8 eV off."}, "notes": ["Charges from +1 to −1 were calculated, in a supercell of 48 atoms whose images lie 11.0 Å apart. There, at one mean-value k-point, away from Γ, VASP relaxed twelve defect structures with PBEsol, and then, with r²SCAN+rVV10, the best at each charge that the defect held. A relaxation stops, often at its first step in the second functional, once it is predicted to gain under 4 meV more in the first or 8 meV in the second, and that gain is counted. One that runs out of steps may have up to 50 meV left. The size correction (after Kumagai and Oba) uses a static permittivity of 13.5 to 14.5 by axis, from our DFT code's perturbation theory with r²SCAN. That functional gives this crystal a direct gap of only 0.34 eV, so the permittivity is a rough one, from a coarse k-mesh that avoids the points of high symmetry.", "H₂ is taken as no richer than at 1000 K and 1 bar, and all else is at 0 K.", "The remaining notes are on the crystal's structure and ground state.", "The ground state's two gaps alone don't show whether spin–orbit coupling has inverted the bands.", "With spin–orbit coupling a gap in r²SCAN+rVV10 is usually too narrow, unless the bands are inverted, so it needn't be nearer the real one than the gap without."], "caution": "Some of these results are doubtful; see the notes after them.", "structure": {"cell": {"a": 4.604, "b": 7.965, "c": 7.568}, "sites": [["Hg", "2a", 0, 0.0829, 0], ["Cd", "2a", 0, 0.4177, 0.4997], ["Te", "2a", 0, 0.0841, 0.3739], ["Te", "2a", 0, 0.4173, 0.8729]], "relaxed_in": "r²SCAN+rVV10", "starting_structure": "a calculated one from the Alexandria database"}, "values": {"host_band_gap_eV": 0.72, "stable_charges": [1, 0], "transition_levels": [{"charges": "+1/0", "above_valence_band_eV": 0.71, "below_conduction_band_eV": 0.0, "kind": "shallow donor"}], "formation_energy_with_fermi_level_at_valence_band_top_eV": {"+1": 1.05, "0": 1.77, "-1": 2.74}, "formation_energy_with_fermi_level_in_mid_gap_eV": 1.41, "growth_for_these_energies": {"favours_the_defect": "most", "chemical_potentials_from_elements_at_0_K_eV": {"H": -0.71}, "in_equilibrium_with": ["H₂ gas at 1000 K and 1 bar"]}}, "ground_state": {"method": "r²SCAN+rVV10", "program": "our DFT code", "energy_above_hull_meV_per_atom": 9, "magnetic_order": "none"}, "notes_on_the_results": {"notes": ["Aligned by the mean electrostatic potential, HSE06's valence-band top lies 0.21 eV below r²SCAN+rVV10's, and its conduction-band bottom 0.21 eV above r²SCAN+rVV10's, whose gap is 0.30 eV with the supercell's settings. These values leave out spin–orbit coupling, which narrows the ground state's gap by 0.23 eV. Unless it is said below, a deep level stays put while those edges move, so its depth changes by that edge's shift.", "The level (+1/0) is shallow: no deeper state of its electron was found by a search that began in PBEsol, and a hydrogen-like model with a calculated band mass of 0.065 free-electron masses binds it by under 0.01 eV. No negative state was found to be stable in the gap (though the crossing (+1/−1) lies only 0.12 eV inside the conduction band).", "At a charge of +1, it has 1 Te at 1.70 Å, and one Hg atom has moved 0.7 Å away from it.", "At a charge of −1 it or the atoms near it can rearrange, but the best such structure that was found misses being stable by 0.25 eV where it comes nearest: it has 1 Hg at 1.74 Å, and one Hg atom has moved 1.6 Å towards it.", "Only its likeliest places were calculated, so a lower one may have been missed. With so narrow a gap in r²SCAN the bands are far from parabolic, so the band mass is rough, and so is a shallow level's depth. Only the nearest neighbours are listed, so longer bonds may be left out.", "Another form of this crystal is 5 meV per atom lower, so this one may be unstable to a distortion that this supercell can't hold.", "The remaining notes are on the crystal's structure and ground state.", "In r²SCAN+rVV10, a gap as narrow as this crystal's is often half the real one, or less."]}, "run_times": {"this_property": ["Our DFT code, r²SCAN single point, 2 runs (8 atoms): 10 s (45 k-points) and 20 s (144 k-points) on 4 vCPUs.", "Our DFT code, r²SCAN single point with band energies (8 atoms, 90 k-points, bands at 111 k-points): 14 s on 16 vCPUs (AMD EPYC).", "Our DFT code, r²SCAN single point with band energies, 2 runs (8 atoms, 90 k-points, bands at 4 k-points): 15 to 18 s each on 4 vCPUs (AMD EPYC).", "Our DFT code, HSE06 single point (8 atoms, 54 k-points): 1.8 min on 16 vCPUs (AMD EPYC).", "Our DFT code, r²SCAN single point with band energies (8 atoms, 72 k-points, bands at 4 k-points): 15 s on 4 vCPUs (AMD EPYC).", "Our DFT code, r²SCAN DFPT permittivity and Born charges with their ground state (8 atoms, 45 k-points): 3.0 min on 16 vCPUs (AMD EPYC).", "Our DFT code, r²SCAN DFPT Γ-point phonons with their ground state (8 atoms, 45 k-points): 15 min on 16 vCPUs (AMD EPYC).", "pydefect, finite-size charge corrections, 14 runs: 2 to 4 s each on 4 vCPUs, summing to 37 s.", "Its runs, timed or not, include those on the perfect crystal, and any on an element, but not those behind its hull of competing phases."]}}